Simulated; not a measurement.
{"subject": "Segregation of C in place of Si to the coincidence interface of tetragonal MoSi2(110) with N-terminated WC-type TaN(0001)", "series": ["Guests in place of Si at the coincidence interface of tetragonal MoSi2(110) with N-terminated WC-type TaN(0001), in which the guest changes", "C in place of Si at the interfaces of MoSi2 (C11b), in which the other material or the faces that meet changes"], "method": "Plane-wave PAW r²SCAN, at a cutoff of 510 eV, with no spin–orbit coupling, zero-point energy or entropy. The periodic cell has 141 sites and one guest for every 0.71 nm² of the interface, 9.0 Å from its images. Its size is fixed, and its second interface, whose atoms are held, is 14.3 Å away across the MoSi2. The learned potential PET-MAD proposed forms at the interface from 72 starts. r²SCAN relaxed 8 of those forms, mostly the likeliest to be lowest. The perfect crystal, in a cell of 81 sites, was searched likewise. Throughout, the perfect crystal included, the guest replaces one Si atom. It may prefer another sort of site, which isn't compared here. A guest beside a vacancy wasn't tried, and a large one may lie lower there. Nor was it tried on the sites of the TaN or inside that, where it may lie lower. Relaxations ran to 0.015 eV/Å, looser than the program's default, on 6 k-points with a Gaussian smearing of 0.25 eV. Each energy is a single point on 33 k-points, at a smearing of 0.15 eV, with a search for lower electronic states, extrapolated to no smearing. In those the program solves a few k-points and interpolates to the rest, which isn't its default, and the search's trials take a coarser mesh. The other cells' meshes are about as dense. The other methods are such single points on r²SCAN's lowest structures, scaled to their own volume of MoSi2: PBEsol (480 eV, lengths × 0.9978) and RPBE (480 eV, lengths × 1.0101). Neighbours are an element's atoms up to 1.25 times as far as its nearest. A segregation energy is a form's energy less that of the guest's lowest form in the perfect crystal, so a negative one means that the interface binds it. The perfect crystal's lowest form was also relaxed in r²SCAN in a cell of 432 sites. That changes its lowest energy by -0.02 eV in r²SCAN, -0.01 eV in PBEsol and -0.01 eV in RPBE, and the segregation energies count from there. Whether the guest would dissolve or precipitate isn't tested.", "known_errors": "In our tests on 6 cases at interfaces, twice the area moved the lowest segregation energy by 0.04 eV on average (8% of the mean size, and at most 0.11 eV), and the change in the work of separation by 0.07 eV on average (8% of the mean size, and at most 0.18 eV). Harder searches on other potentials found a form over 0.05 eV lower, in the bulk or at the interface, in none of 20 random cases, and on the faces in 4 of 20. None of those tests had a compound wire or SiO2. In MoSi2 and WSi2 a defect's energy can converge slowly with the cell's size. So a weak binding's sign may differ at a lower coverage. ", "lab_check": "Too few measurements could be compared to pass or fail our segregation energies at interfaces. Against the only one, a loosely measured enthalpy at Al's interface with Al₂O₃, r²SCAN bound the guest too weakly, by 57% of the measured size.", "clean_interface": {"method": "r²SCAN", "surface_cells_of_wire_and_partner": [4, 9], "angle_between_their_shortest_lattice_vectors_deg": 0.1, "wire_strain_percent": 0, "partner_principal_strains_percent": [2.8, 2.5], "wire_thickness_A": 14.3, "partner_thickness_A": 10.6, "wire_atoms_in_a_full_layer": 12, "wire_atoms_added_at_the_interface": 6, "wires_outer_layers": [{"atoms": 6, "spacing_from_the_partners_first_layer_A": 1.35}, {"atoms": 12, "spacing_from_the_partners_first_layer_A": 3.45}], "pairs_across_the_interface": {"Mo-N": {"shortest_A": 2.06, "within_2.7_A": {"pairs_per_nm2": 8.5, "mean_A": 2.26}}, "Mo-Ta": {"shortest_A": 2.85, "within_3.89_A": {"pairs_per_nm2": 7.1, "mean_A": 3.18}}, "Si-N": {"shortest_A": 1.71, "within_2.18_A": {"pairs_per_nm2": 9.9, "mean_A": 1.8}}, "Si-Ta": {"shortest_A": 2.56, "within_3.37_A": {"pairs_per_nm2": 7.1, "mean_A": 2.83}}}, "work_of_separation_J_m2": 3.42, "parted_face": "The faces keep the interface's own arrangement or number of atoms, so they aren't both perfect.", "work_of_adhesion_against_a_perfect_face_J_m2": 2.63, "work_of_parting_one_layer_within_the_wire_J_m2": 4.0, "found_by": "learned potentials' searches over translations and the number of the wire's formula units, with the lowest forms relaxed in r²SCAN. The orientation and termination were chosen, and the interface was kept sharp.", "antisites": "The clean interface already has Si near a site of the crystal's Mo (0.3 Å from the plane). Sites here are named by their atoms in the clean cell. So a guest or vacancy in such an atom's place is really on the other sublattice, and its binding includes that antisite's removal, while the other element in its place restores the crystal's order."}, "in_the_perfect_crystal": [{"form": "in place of Si", "r²SCAN": {"site_without_the_guest": {"neighbours": "9 Si at a mean 2.88 Å and 5 Mo at a mean 2.60 Å", "Voronoi_volume_A3": 13.4}, "guest_off_that_site_A": 0.59, "guest_to_neighbours_A": {"Si": [2.06], "Mo": [2.32, 2.32, 2.32, 2.32]}, "guest_Voronoi_volume_A3": 12.5, "largest_move_of_the_host_A": 0.07, "guest_Bader_charge_e": -1.3}}], "at_the_interface": [{"form": "in place of Si, on the plane", "such_places_per_nm2": 1.41, "r²SCAN": {"site_without_the_guest": {"neighbours": "1 N at a mean 1.72 Å", "Voronoi_volume_A3": 14.4}, "guest_off_that_site_A": 0.93, "guest_to_neighbours_A": {"N": [1.25]}, "guest_Voronoi_volume_A3": 14.6, "largest_move_of_the_host_A": 0.3, "guest_Bader_charge_e": 0.43, "segregation_energy_eV": -1.85}}, {"form": "in place of Si, 1.3 Å from the plane", "such_places_per_nm2": 1.41, "r²SCAN": {"site_without_the_guest": {"neighbours": "5 Mo at a mean 2.59 Å and 6 Si at a mean 2.68 Å", "Voronoi_volume_A3": 13.3}, "guest_off_that_site_A": 1.1, "guest_to_neighbours_A": {"Si": [1.9, 2.0], "Mo": [2.05, 2.39, 2.39]}, "guest_Voronoi_volume_A3": 13.3, "largest_move_of_the_host_A": 0.36, "guest_Bader_charge_e": -1.8, "segregation_energy_eV": -1.78}}, {"form": "in place of Si, 1.4 Å from the plane", "such_places_per_nm2": 1.41, "r²SCAN": {"site_without_the_guest": {"neighbours": "5 Si at a mean 2.55 Å and 4 Mo at a mean 2.59 Å", "Voronoi_volume_A3": 13.7}, "guest_off_that_site_A": 1.06, "guest_to_neighbours_A": {"Si": [1.89, 1.89], "Mo": [2.21, 2.36]}, "guest_Voronoi_volume_A3": 13.0, "largest_move_of_the_host_A": 0.43, "guest_Bader_charge_e": -1.9, "segregation_energy_eV": -1.65}}, {"form": "off its site, 1.1 Å from the plane, with one Si site left empty 1.8 Å away", "such_places_per_nm2": 1.41, "r²SCAN": {"site_without_the_guest": {"neighbours": "5 Mo at a mean 2.59 Å, 4 Si at a mean 2.65 Å and 2 N at a mean 3.77 Å", "Voronoi_volume_A3": 14.6}, "guest_off_that_site_A": 1.75, "guest_to_neighbours_A": {"Si": [1.84, 1.92], "Mo": [2.06, 2.17]}, "guest_Voronoi_volume_A3": 12.2, "largest_move_of_the_host_A": 0.37, "guest_Bader_charge_e": -2.13, "segregation_energy_eV": -1.61}}, {"form": "in place of Si, 1.4 Å from the plane", "such_places_per_nm2": 1.41, "r²SCAN": {"site_without_the_guest": {"neighbours": "5 Si at a mean 2.56 Å and 4 Mo at a mean 2.58 Å", "Voronoi_volume_A3": 13.7}, "guest_off_that_site_A": 0.99, "guest_to_neighbours_A": {"Si": [1.91, 1.92], "Mo": [2.25, 2.32]}, "guest_Voronoi_volume_A3": 12.8, "largest_move_of_the_host_A": 0.54, "guest_Bader_charge_e": -1.87, "segregation_energy_eV": -1.47}}, {"form": "in place of Si, 1.2 Å from the plane", "such_places_per_nm2": 1.41, "r²SCAN": {"site_without_the_guest": {"neighbours": "5 Si at a mean 2.62 Å and 5 Mo at a mean 2.63 Å", "Voronoi_volume_A3": 14.0}, "guest_off_that_site_A": 1.1, "guest_to_neighbours_A": {"Si": [1.94, 2.0], "Mo": [1.99, 2.34]}, "guest_Voronoi_volume_A3": 13.4, "largest_move_of_the_host_A": 0.58, "guest_Bader_charge_e": -1.72, "segregation_energy_eV": -1.32}}, {"form": "in place of Si, 2.1 Å from the plane (the roomiest site)", "such_places_per_nm2": 1.41, "r²SCAN": {"site_without_the_guest": {"neighbours": "4 Si at a mean 2.54 Å and 4 Mo at a mean 2.61 Å", "Voronoi_volume_A3": 16.4}, "guest_off_that_site_A": 0.61, "guest_to_neighbours_A": {"Si": [1.93, 1.98], "Mo": [2.24, 2.31, 2.32]}, "guest_Voronoi_volume_A3": 13.2, "largest_move_of_the_host_A": 0.9, "guest_Bader_charge_e": -1.8, "segregation_energy_eV": -0.78}}, {"form": "off its site, 1.2 Å from the plane, with one Si site (the tightest) left empty 2.7 Å away", "such_places_per_nm2": 1.41, "r²SCAN": {"site_without_the_guest": {"neighbours": "3 N at a mean 1.84 Å", "Voronoi_volume_A3": 13.0}, "guest_off_that_site_A": 2.66, "guest_to_neighbours_A": {"Si": [1.83, 1.86, 1.88], "Mo": [2.38, 2.53]}, "guest_Voronoi_volume_A3": 11.9, "largest_move_of_the_host_A": 0.48, "guest_Bader_charge_e": -2.52, "segregation_energy_eV": -0.27}}], "lowest_form": {"segregation_energy_eV": {"r²SCAN": -1.85, "PBEsol": -1.74, "RPBE": -1.83}, "agreement": "The methods agree on the sign. In r²SCAN, PBEsol and RPBE the interface binds the guest. They span 0.11 eV, or 6% of the largest."}, "cohesion": {"method": "The cell is parted between its two materials by 13 Å of vacuum, with a dipole correction, and relaxed. The change in the work of separation is the guest's energy on the faces less that in its lowest form at the interface (Rice and Wang's measure), so a positive one strengthens it and a negative one embrittles it. This is ideal brittle parting, with no plasticity, and it matters only as far as the guest gathers there. r²SCAN relaxed 5 of the potential's forms on the faces. The two materials stay joined at the cell's second interface.", "lab_check": "This sort missed its lab check, of the sign of a guest's effect on adhesion. With the guest in the lowest form that counted on either face, r²SCAN (in some cases r²SCAN+rVV10) had the right sign in 12 of 13 cases where it lowers a measured adhesion, and in 6 of 11 where it raises one (3 of 11 before we found values on oxides' faces unsound, and stopped counting them). With the guest kept on the wire's face those were 9 of 13 and 9 of 11. Most of the measurements are loose, and a bare face can be far more reactive than a real one.", "doubts": ["Some of these results are doubtful; see the notes after them."], "with_the_guest_on_the_face_of_the_wire": {"form": "in place of Si, 0.3 Å beneath the outermost plane of the face of MoSi2, though open to the vacuum", "r²SCAN": {"site_without_the_guest": {"neighbours": "3 Mo at a mean 2.46 Å"}, "guest_off_that_site_A": 0.64, "guest_to_neighbours_A": {"Mo": [1.89, 1.96, 2.16]}, "largest_move_of_the_host_A": 0.09, "guest_Bader_charge_e": -1.09, "change_in_work_function_eV": -0.09, "segregation_energy_eV": -3.72}, "change_in_work_of_separation_eV_per_guest": {"r²SCAN": -1.87, "PBEsol": -1.85, "RPBE": -1.72}, "at_this_coverage": {"r²SCAN": {"J_m2": -0.42, "percent_of_the_clean_work": -12.4}}, "agreement": "The methods agree on the sign. In r²SCAN, PBEsol and RPBE it lowers the work of separation of the interface. They span 0.15 eV, or 8% of the largest."}, "with_the_guest_on_the_face_of_the_other_material": {"form": "1.5 Å beyond the outermost plane of the face of TaN, with one Si site left empty on the other face", "r²SCAN": {"site_without_the_guest": {"neighbours": "2 Si at a mean 2.45 Å and 3 Mo at a mean 2.56 Å"}, "guest_to_neighbours_A": {"N": [1.2]}, "largest_move_of_the_host_A": 0.76, "guest_Bader_charge_e": 1.03, "change_in_work_function_eV": 0.32, "segregation_energy_eV": -0.53}, "change_in_work_of_separation_eV_per_guest": {"r²SCAN": 1.32, "PBEsol": 1.68, "RPBE": 1.32}, "at_this_coverage": {"r²SCAN": {"J_m2": 0.3, "percent_of_the_clean_work": 8.7}}, "agreement": "The methods agree on the sign. In r²SCAN, PBEsol and RPBE it raises the work of this parting, which isn't the easiest. They span 0.36 eV, or 21% of the largest."}, "notes_on_the_results": {"doubts": ["Relaxed again without the guest, the host of the form on the MoSi2 ends in another form, 0.55 eV below the clean parted cell in r²SCAN. The guest's energies there count from that host. If it takes that form only once the guest has gone, they're too high by as much.", "In r²SCAN, on the faces, the cell without the guest is magnetic, which may be an artefact.", "So its faces are metastable, and the value of a guest that disturbs them is unsure by up to about 0.9 eV."]}}, "structure": {"about": "The lowest form at the interface, relaxed in r²SCAN, in Å, from the guest outwards. The interface is normal to z.", "cell": [[9.035, 0.0, 0.0], [4.496, 7.837, 0.0], [0.503, -0.389, 24.841]], "atoms": "C 0.00 0.00 0.00; N 0.04 -0.18 1.24; Mo -0.16 0.37 -1.92; Si -1.44 2.51 -0.33; Si -0.22 -2.19 -2.01; Si 2.10 -0.99 -1.94; Ta 0.06 1.60 2.60; N -1.45 2.42 1.38; Ta -1.54 -1.06 2.56; Ta 1.55 -1.03 2.63; N 1.60 2.54 1.36; Si -2.45 -1.07 -1.98; Si 2.18 1.58 -2.01; N -3.12 -0.10 1.36; N 3.13 -0.15 1.32; N 1.52 -2.81 1.40; N -1.44 -2.90 1.34; Si -2.47 1.46 -2.12; Mo 0.30 -3.61 -0.12; Si 0.00 2.95 -2.11; Mo 3.05 -1.98 0.30; N 0.02 -0.20 4.04; Ta -2.96 1.56 2.64; Ta 3.01 1.58 2.63; Si 2.16 3.77 0.23; Si -1.25 -0.36 -4.28; Si 1.01 0.94 -4.28; Ta 0.04 -3.70 2.67; Mo 1.02 -1.65 -4.24; Si 4.61 0.67 0.41; Mo 2.17 -3.69 -2.05; Mo -2.32 -3.65 -2.11; Mo 4.38 0.24 -2.05; N -1.46 2.41 4.07; Mo -1.24 2.23 -4.26; N 1.53 2.43 4.09; N -2.97 -0.19 4.08; N 3.03 -0.20 4.11; N -1.47 -2.79 4.08; N 1.54 -2.79 4.10; N 4.53 2.34 1.26; Ta -4.48 -1.07 2.67; Si -1.22 -2.98 -4.29; Si 3.27 -0.38 -4.27; Ta -2.99 -3.63 2.68; Si -4.55 -2.39 -1.87; N -4.51 -2.80 1.38; Si 4.42 2.74 -2.02; Si -3.54 0.91 -4.32; Si 1.03 3.57 -4.32; Ta 0.03 1.54 5.51; Mo -3.50 -1.68 -4.28; Ta -1.47 -1.07 5.49; Ta 1.53 -1.07 5.52; Mo 3.27 2.23 -4.29; Ta -2.98 1.54 5.51; Ta 3.03 1.54 5.52; Mo -0.12 0.30 -6.54; N 4.53 2.41 4.09; Ta 0.04 -3.68 5.52; N -4.50 -2.80 4.13; N 0.02 -0.21 6.94; Si -0.09 -2.30 -6.56; Si 2.13 -1.01 -6.55; Si -2.39 -1.02 -6.56; Si 2.15 1.61 -6.56; Si -2.37 1.62 -6.57; Si -0.14 2.91 -6.56; Ta -4.49 -1.07 5.52; Ta -2.98 -3.68 5.52; N -1.48 2.40 6.90; N 1.53 2.40 6.93; Ta -5.98 -3.67 2.65; N -2.97 -0.20 6.91; N 3.04 -0.21 6.93; N -1.46 -2.82 6.92; N 1.54 -2.82 6.91; Si -5.75 -2.98 -4.24; Mo 2.16 -3.61 -6.54; Si 5.54 3.55 -4.25; Mo -2.36 -3.62 -6.56; Mo 4.40 0.30 -6.56; Si -4.62 -2.30 -6.56; Si 4.39 2.91 -6.55; Ta 0.02 1.52 8.44; Ta -1.49 -1.10 8.39; N 4.54 2.40 6.91; Ta 1.53 -1.09 8.45; N -4.49 -2.83 6.91; Si -1.25 -0.33 -8.82; Si 0.98 0.96 -8.81; Ta -5.99 -3.69 5.51; Ta -2.99 1.54 8.37; Mo 1.01 -1.63 -8.81; Ta 3.04 1.52 8.43; Ta 0.06 -3.72 8.37; Mo -1.25 2.28 -8.81; Si -1.26 -2.95 -8.85; Si 3.29 -0.33 -8.84; Ta -4.46 -1.10 8.35; Si -3.53 0.96 -8.85; Ta -2.97 -3.68 8.35; Si 1.01 3.61 -8.84; Mo -3.50 -1.64 -8.84; N -0.08 -0.29 9.66; Mo 3.26 2.28 -8.81; N -1.50 2.39 9.57; N 1.52 2.55 9.58; N 3.18 -0.31 9.59; N 1.54 -2.85 9.57; N -3.02 -0.25 9.70; N -1.51 -2.85 9.70; N 4.52 2.38 9.57; Si -5.76 -2.95 -8.83; Ta -6.01 -3.72 8.36; N -4.49 -2.84 9.65; Si 5.54 3.60 -8.83; Mo -0.14 0.33 -11.06; Si -0.11 -2.26 -11.10; Si 2.16 1.66 -11.00; Si 2.15 -1.00 -11.10; Si -0.66 -0.62 11.36; Si -2.41 -0.98 -11.16; Si -2.37 1.64 -11.10; Si -0.16 2.98 -11.10; Mo -0.82 1.97 11.55; Si -3.00 0.59 11.35; Si 1.46 3.07 11.30; Mo -3.01 -1.98 11.24; Mo 1.51 -2.05 11.55; Si -0.77 -3.25 11.35; Si 3.60 -0.62 11.30; Si 1.55 0.66 11.79; Mo -2.37 -3.57 -11.13; Mo -4.63 0.34 -11.13; Si 4.36 2.94 -11.06; Mo 3.81 1.96 11.52; Si -4.60 -2.25 -11.22; Si -5.20 -3.25 11.29; Mo -6.88 -3.57 -11.05; Si 5.99 3.23 11.70"}, "run_times": ["relaxations with the learned potential PET-MAD, which propose the guest's sites, 3 runs (81 to 141 atoms): 62 to 451 s each on 16 vCPUs (AMD EPYC, Intel Xeon).", "r²SCAN relaxation, 28 runs (81 to 141 atoms): 51 to 4,973 s each on 8 vCPUs (AMD EPYC, AMD EPYC 9755, Intel Xeon, Intel Xeon 6975P-C, Intel Xeon Platinum 8488C).", "r²SCAN single point, with a search for lower electronic states, in the DFT code, 4 runs (81 atoms): 231 to 533 s each on 8 vCPUs (AMD EPYC, Intel Xeon).", "PBEsol stresses of the perfect crystal, for its lattice, in the DFT code (3 atoms): 20 s on 16 vCPUs (AMD EPYC).", "PBEsol single point, with a search for lower electronic states, in the DFT code, 4 runs (81 atoms): 141 to 196 s each on 8 vCPUs (AMD EPYC, Intel Xeon).", "RPBE stresses of the perfect crystal, for its lattice, in the DFT code (3 atoms): 19 s on 16 vCPUs (AMD EPYC).", "RPBE single point, with a search for lower electronic states, in the DFT code, 4 runs (81 atoms): 165 to 208 s each on 8 vCPUs (AMD EPYC, Intel Xeon).", "r²SCAN single point, with a search for lower electronic states, in the DFT code, 2 runs (141 atoms): 48 to 127 s each on one H200.", "r²SCAN single point, with a search for lower electronic states, in the DFT code, 8 runs (141 atoms): 548 to 3,384 s each on 16 vCPUs (AMD EPYC, Intel Xeon, Intel Xeon 6975P-C).", "PBEsol single point, with a search for lower electronic states, in the DFT code (141 atoms): 607 s on 16 vCPUs (AMD EPYC).", "PBEsol single point, with a search for lower electronic states, in the DFT code, 2 runs (141 atoms): 24 to 34 s each on one H200.", "RPBE single point, with a search for lower electronic states, in the DFT code (141 atoms): 491 s on 16 vCPUs (AMD EPYC).", "RPBE single point, with a search for lower electronic states, in the DFT code, 2 runs (141 atoms): 24 to 45 s each on one H200.", "r²SCAN single point, with a search for lower electronic states, in the DFT code, 6 runs (141 to 432 atoms): 69 to 144 s each on one H100.", "PBEsol single point, with a search for lower electronic states, in the DFT code, 6 runs (141 to 432 atoms): 22 to 47 s each on one H100.", "RPBE single point, with a search for lower electronic states, in the DFT code, 6 runs (141 to 432 atoms): 31 to 72 s each on one H100.", "rev-vdW-DF2 stresses of the perfect crystal, for its lattice, in the DFT code (3 atoms): 36 s on 16 vCPUs (Intel Xeon).", "rev-vdW-DF2 single point, with a search for lower electronic states, in the DFT code, 2 runs (81 atoms): 114 to 119 s each on 8 vCPUs (AMD EPYC).", "r²SCAN relaxation (432 atoms): 15 s on one H100.", "rev-vdW-DF2 single point, with a search for lower electronic states, in the DFT code, 2 runs (432 atoms): 28 to 34 s each on one H100."]}